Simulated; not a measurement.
{"material": "amorphous La₀.₇Si₀.₃O₁.₆₅ on GaN", "family": "amorphous insulators on GaN and silicon carbide", "design": {"channel": "GaN", "host": "La", "guest": "Si", "share": 0.3, "nitrogen": 0}, "what": "one periodic stack of amorphous La₀.₇Si₀.₃O₁.₆₅ and GaN(0001), with two interfaces", "formula": "Ga120La28H18N120O75Si12", "method": "Quenched from the melt with the learned potential PET-MAD, and partly relaxed in r²SCAN with the channel's inner planes held. The barriers use this stack's line-up, HSE06 edges for the channel, and dielectric-dependent PBE0 edges for the vibrating glass. The channel is two mirrored halves, whose backs are capped with hydrogen and face each other across a gap.", "check_against_measurements": {"summary": "Barriers for holes were compared with 18 photoemission values from three groups, mostly of simple oxides on GaN. A change of insulator within one group's values was 0.63 eV off, against 1.03 eV for predicting no change, but among the metal oxides alone it was hardly better than predicting no change. Barriers for electrons failed the same check (1.6 eV off, no better than no change), and oxynitrides, the interface's own dipole and the other properties are unchecked.", "properties": {"barrier for holes": {"bar": "missed, with an error in a change of 0.63 eV, where 0.5 was allowed and predicting no change gives 1.03", "least_change_taken_as_resolved": "0.65 eV"}}, "failed": {"barrier for electrons": "an error in a change of 1.63 eV, against a bar of 0.50 and 1.60 for predicting no change"}}, "known_limit": "Against 12 measured cases on GaN and SiC, ten of this method's conduction edges were within about 0.8 eV, as often high as low. MgO's was about 3 eV too low, and that of an oxide of Al and Ti 1.5 eV too high. So a change in the barrier for electrons between insulators was no better than predicting none.", "caveats": ["By our own rule, a cell is partly crystallised if its cations' strongest Bragg peak is over half a perfect crystal's. Glassy ones have 0.15 to 0.4 of it, and some lie between.", "The hybrid's gaps of these glasses can miss those of real films by about 2 eV either way. Silica's is 9.9 eV against a measured 8.9 (Afanas'ev and Stesmans, 2000), and MgO's barriers on GaN are 2.3 eV for holes and 0.1 for electrons, against a measured 1.2 and 2.8 (Supardan and colleagues, 2019)."], "against_photoemission": "This very pair wasn't compared. In the check's La₂O₃ on GaN, the barrier for holes is 0.97 eV below one group's measured value. This design may miss by another amount.", "quench_ps": 13.8, "partly_crystallised": false, "strongest_bragg_peak_of_the_cations": 0.343, "barriers_ev": {"electrons": 2.798, "holes": 0.079}, "r2scan_gap_at_one_k_point_ev": 1.844, "largest_force_left_ev_angstrom": 0.39, "structure_from_learned_potential": {"lattice_angstrom": [[9.567, 5.524, 0.0], [-9.567, 5.524, 0.0], [0.0, 0.0, 48.235]], "sites_fractional": [["Ga", 0.9959, 0.4969, 0.581], ["Ga", 0.1721, 0.8317, 0.582], ["Ga", 0.9986, 0.9992, 0.5849], ["Ga", 0.1646, 0.3304, 0.5774], ["Ga", 0.3302, 0.662, 0.5783], ["Ga", 0.3293, 0.1651, 0.5813], ["Ga", 0.5, 0.5018, 0.5827], ["Ga", 0.6665, 0.8309, 0.5741], ["Ga", 0.499, 0.9969, 0.5804], ["Ga", 0.6564, 0.331, 0.5836], ["Ga", 0.8376, 0.6682, 0.5849], ["Ga", 0.8324, 0.1667, 0.5799], ["N", 0.1627, 0.6633, 0.5678], ["N", 0.3343, 0.9997, 0.5684], ["N", 0.1625, 0.1613, 0.568], ["N", 0.3338, 0.4982, 0.5672], ["N", 0.4992, 0.8308, 0.5667], ["N", 0.4957, 0.3337, 0.5686], ["N", 0.6707, 0.6658, 0.5687], ["N", 0.8327, 0.9998, 0.5683], ["N", 0.6638, 0.1672, 0.5696], ["N", 0.8265, 0.4959, 0.5701], ["N", 0.0041, 0.8335, 0.57], ["N", 0.9965, 0.3316, 0.5664], ["Ga", 0.1651, 0.6663, 0.5273], ["Ga", 0.3327, 0.9998, 0.5277], ["Ga", 0.166, 0.1647, 0.5276], ["Ga", 0.3342, 0.4997, 0.527], ["Ga", 0.4991, 0.8334, 0.5261], ["Ga", 0.4996, 0.3333, 0.5281], ["Ga", 0.6676, 0.6642, 0.5274], ["Ga", 0.8358, 0.0017, 0.5271], ["Ga", 0.6663, 0.1677, 0.528], ["Ga", 0.8319, 0.4994, 0.5287], ["Ga", 0.0005, 0.8333, 0.529], ["Ga", 0.9995, 0.3338, 0.5267], ["N", 0.0, 0.5, 0.5146], ["N", 0.1667, 0.8333, 0.5146], ["N", 0.0, 0.0, 0.5146], ["N", 0.1667, 0.3333, 0.5146], ["N", 0.3333, 0.6667, 0.5146], ["N", 0.3333, 0.1667, 0.5146], ["N", 0.5, 0.5, 0.5146], ["N", 0.6667, 0.8333, 0.5146], ["N", 0.5, 0.0, 0.5146], ["N", 0.6667, 0.3333, 0.5146], ["N", 0.8333, 0.6667, 0.5146], ["N", 0.8333, 0.1667, 0.5146], ["Ga", 0.0, 0.5, 0.474], ["Ga", 0.1667, 0.8333, 0.474], ["Ga", 0.0, 0.0, 0.474], ["Ga", 0.1667, 0.3333, 0.474], ["Ga", 0.3333, 0.6667, 0.474], ["Ga", 0.3333, 0.1667, 0.474], ["Ga", 0.5, 0.5, 0.474], ["Ga", 0.6667, 0.8333, 0.474], ["Ga", 0.5, 0.0, 0.474], ["Ga", 0.6667, 0.3333, 0.474], ["Ga", 0.8333, 0.6667, 0.474], ["Ga", 0.8333, 0.1667, 0.474], ["N", 0.1667, 0.6667, 0.4607], ["N", 0.3333, 1.0, 0.4607], ["N", 0.1667, 0.1667, 0.4607], ["N", 0.3333, 0.5, 0.4607], ["N", 0.5, 0.8333, 0.4607], ["N", 0.5, 0.3333, 0.4607], ["N", 0.6667, 0.6667, 0.4607], ["N", 0.8333, 1.0, 0.4607], ["N", 0.6667, 0.1667, 0.4607], ["N", 0.8333, 0.5, 0.4607], ["N", 0.0, 0.8333, 0.4607], ["N", 1.0, 0.3333, 0.4607], ["Ga", 0.1667, 0.6667, 0.4202], ["Ga", 0.3333, 1.0, 0.4202], ["Ga", 0.1667, 0.1667, 0.4202], ["Ga", 0.3333, 0.5, 0.4202], ["Ga", 0.5, 0.8333, 0.4202], ["Ga", 0.5, 0.3333, 0.4202], ["Ga", 0.6667, 0.6667, 0.4202], ["Ga", 0.8333, 1.0, 0.4202], ["Ga", 0.6667, 0.1667, 0.4202], ["Ga", 0.8333, 0.5, 0.4202], ["Ga", 0.0, 0.8333, 0.4202], ["Ga", 1.0, 0.3333, 0.4202], ["N", 0.0, 0.5, 0.4069], ["N", 0.1667, 0.8333, 0.4069], ["N", 0.0, 0.0, 0.4069], ["N", 0.1667, 0.3333, 0.4069], ["N", 0.3333, 0.6667, 0.4069], ["N", 0.3333, 0.1667, 0.4069], ["N", 0.5, 0.5, 0.4069], ["N", 0.6667, 0.8333, 0.4069], ["N", 0.5, 0.0, 0.4069], ["N", 0.6667, 0.3333, 0.4069], ["N", 0.8333, 0.6667, 0.4069], ["N", 0.8333, 0.1667, 0.4069], ["Ga", 0.0, 0.5, 0.3663], ["Ga", 0.1667, 0.8333, 0.3663], ["Ga", 0.0, 0.0, 0.3663], ["Ga", 0.1667, 0.3333, 0.3663], ["Ga", 0.3333, 0.6667, 0.3663], ["Ga", 0.3333, 0.1667, 0.3663], ["Ga", 0.5, 0.5, 0.3663], ["Ga", 0.6667, 0.8333, 0.3663], ["Ga", 0.5, 0.0, 0.3663], ["Ga", 0.6667, 0.3333, 0.3663], ["Ga", 0.8333, 0.6667, 0.3663], ["Ga", 0.8333, 0.1667, 0.3663], ["N", 0.1667, 0.6667, 0.353], ["N", 0.3333, 1.0, 0.353], ["N", 0.1667, 0.1667, 0.353], ["N", 0.3333, 0.5, 0.353], ["N", 0.5, 0.8333, 0.353], ["N", 0.5, 0.3333, 0.353], ["N", 0.6667, 0.6667, 0.353], ["N", 0.8333, 1.0, 0.353], ["N", 0.6667, 0.1667, 0.353], ["N", 0.8333, 0.5, 0.353], ["N", 0.0, 0.8333, 0.353], ["N", 1.0, 0.3333, 0.353], ["H", 0.3333, 1.0, 0.3319], ["H", 0.1667, 0.1667, 0.3319], ["H", 0.3333, 0.5, 0.3319], ["H", 0.5, 0.8333, 0.3319], ["H", 0.6667, 0.6667, 0.3319], ["H", 0.6667, 0.1667, 0.3319], ["H", 0.8333, 0.5, 0.3319], ["H", 0.0, 0.8333, 0.3319], ["H", 1.0, 0.3333, 0.3319], ["Ga", 0.0032, 0.4976, 0.9991], ["Ga", 0.1655, 0.8397, 0.9975], ["Ga", 0.0003, 0.0054, 0.0017], ["Ga", 0.1798, 0.3366, 0.0014], ["Ga", 0.3407, 0.6663, 0.0001], ["Ga", 0.3346, 0.1671, 0.0102], ["Ga", 0.508, 0.5001, 0.9986], ["Ga", 0.668, 0.8276, 0.9989], ["Ga", 0.5027, 0.997, 0.9988], ["Ga", 0.6625, 0.3241, 0.0004], ["Ga", 0.8367, 0.6669, 0.9988], ["Ga", 0.8363, 0.1699, 0.0029], ["N", 0.1686, 0.6701, 0.0107], ["N", 0.3352, 0.9986, 0.0131], ["N", 0.1668, 0.1657, 0.0157], ["N", 0.3425, 0.502, 0.0137], ["N", 0.5042, 0.8331, 0.0132], ["N", 0.5018, 0.334, 0.0147], ["N", 0.6717, 0.6657, 0.0133], ["N", 0.8314, 0.9992, 0.0134], ["N", 0.6656, 0.162, 0.0144], ["N", 0.8341, 0.4955, 0.0118], ["N", 0.0012, 0.8371, 0.0128], ["N", 0.0098, 0.3356, 0.0133], ["Ga", 0.1671, 0.6672, 0.0528], ["Ga", 0.3336, 0.9967, 0.0546], ["Ga", 0.1644, 0.1665, 0.056], ["Ga", 0.3355, 0.5009, 0.054], ["Ga", 0.5013, 0.8335, 0.0536], ["Ga", 0.503, 0.3368, 0.0553], ["Ga", 0.6676, 0.667, 0.0535], ["Ga", 0.8319, 0.9988, 0.0541], ["Ga", 0.6657, 0.1658, 0.0543], ["Ga", 0.8337, 0.4999, 0.0531], ["Ga", 0.0, 0.8333, 0.0535], ["Ga", 0.0015, 0.3344, 0.0541], ["N", 0.0, 0.5, 0.0671], ["N", 0.1667, 0.8333, 0.0671], ["N", 0.0, 0.0, 0.0671], ["N", 0.1667, 0.3333, 0.0671], ["N", 0.3333, 0.6667, 0.0671], ["N", 0.3333, 0.1667, 0.0671], ["N", 0.5, 0.5, 0.0671], ["N", 0.6667, 0.8333, 0.0671], ["N", 0.5, 0.0, 0.0671], ["N", 0.6667, 0.3333, 0.0671], ["N", 0.8333, 0.6667, 0.0671], ["N", 0.8333, 0.1667, 0.0671], ["Ga", 0.0, 0.5, 0.1077], ["Ga", 0.1667, 0.8333, 0.1077], ["Ga", 0.0, 0.0, 0.1077], ["Ga", 0.1667, 0.3333, 0.1077], ["Ga", 0.3333, 0.6667, 0.1077], ["Ga", 0.3333, 0.1667, 0.1077], ["Ga", 0.5, 0.5, 0.1077], ["Ga", 0.6667, 0.8333, 0.1077], ["Ga", 0.5, 0.0, 0.1077], ["Ga", 0.6667, 0.3333, 0.1077], ["Ga", 0.8333, 0.6667, 0.1077], ["Ga", 0.8333, 0.1667, 0.1077], ["N", 0.1667, 0.6667, 0.121], ["N", 0.3333, 1.0, 0.121], ["N", 0.1667, 0.1667, 0.121], ["N", 0.3333, 0.5, 0.121], ["N", 0.5, 0.8333, 0.121], ["N", 0.5, 0.3333, 0.121], ["N", 0.6667, 0.6667, 0.121], ["N", 0.8333, 1.0, 0.121], ["N", 0.6667, 0.1667, 0.121], ["N", 0.8333, 0.5, 0.121], ["N", 0.0, 0.8333, 0.121], ["N", 1.0, 0.3333, 0.121], ["Ga", 0.1667, 0.6667, 0.1615], ["Ga", 0.3333, 1.0, 0.1615], ["Ga", 0.1667, 0.1667, 0.1615], ["Ga", 0.3333, 0.5, 0.1615], ["Ga", 0.5, 0.8333, 0.1615], ["Ga", 0.5, 0.3333, 0.1615], ["Ga", 0.6667, 0.6667, 0.1615], ["Ga", 0.8333, 1.0, 0.1615], ["Ga", 0.6667, 0.1667, 0.1615], ["Ga", 0.8333, 0.5, 0.1615], ["Ga", 0.0, 0.8333, 0.1615], ["Ga", 1.0, 0.3333, 0.1615], ["N", 0.0, 0.5, 0.1748], ["N", 0.1667, 0.8333, 0.1748], ["N", 0.0, 0.0, 0.1748], ["N", 0.1667, 0.3333, 0.1748], ["N", 0.3333, 0.6667, 0.1748], ["N", 0.3333, 0.1667, 0.1748], ["N", 0.5, 0.5, 0.1748], ["N", 0.6667, 0.8333, 0.1748], ["N", 0.5, 0.0, 0.1748], ["N", 0.6667, 0.3333, 0.1748], ["N", 0.8333, 0.6667, 0.1748], ["N", 0.8333, 0.1667, 0.1748], ["Ga", 0.0, 0.5, 0.2154], ["Ga", 0.1667, 0.8333, 0.2154], ["Ga", 0.0, 0.0, 0.2154], ["Ga", 0.1667, 0.3333, 0.2154], ["Ga", 0.3333, 0.6667, 0.2154], ["Ga", 0.3333, 0.1667, 0.2154], ["Ga", 0.5, 0.5, 0.2154], ["Ga", 0.6667, 0.8333, 0.2154], ["Ga", 0.5, 0.0, 0.2154], ["Ga", 0.6667, 0.3333, 0.2154], ["Ga", 0.8333, 0.6667, 0.2154], ["Ga", 0.8333, 0.1667, 0.2154], ["N", 0.1667, 0.6667, 0.2286], ["N", 0.3333, 1.0, 0.2286], ["N", 0.1667, 0.1667, 0.2286], ["N", 0.3333, 0.5, 0.2286], ["N", 0.5, 0.8333, 0.2286], ["N", 0.5, 0.3333, 0.2286], ["N", 0.6667, 0.6667, 0.2286], ["N", 0.8333, 1.0, 0.2286], ["N", 0.6667, 0.1667, 0.2286], ["N", 0.8333, 0.5, 0.2286], ["N", 0.0, 0.8333, 0.2286], ["N", 1.0, 0.3333, 0.2286], ["H", 0.3333, 1.0, 0.2498], ["H", 0.1667, 0.1667, 0.2498], ["H", 0.3333, 0.5, 0.2498], ["H", 0.5, 0.8333, 0.2498], ["H", 0.6667, 0.6667, 0.2498], ["H", 0.6667, 0.1667, 0.2498], ["H", 0.8333, 0.5, 0.2498], ["H", 0.0, 0.8333, 0.2498], ["H", 1.0, 0.3333, 0.2498], ["O", 0.1573, 0.6566, 0.8015], ["La", 0.4802, 0.5937, 0.9291], ["Si", 0.2282, 0.4645, 0.8795], ["O", 0.3874, 0.8048, 0.6633], ["La", 0.2403, 0.7257, 0.9361], ["O", 0.9715, 0.8013, 0.8275], ["O", 0.6189, 0.2865, 0.9638], ["La", 0.8661, 0.1769, 0.8779], ["O", 0.3224, 0.8176, 0.7271], ["O", 0.9276, 0.6791, 0.6793], ["O", 0.0504, 0.5188, 0.7542], ["O", 0.3382, 0.679, 0.6164], ["La", 0.1192, 0.3399, 0.8129], ["O", 0.0312, 0.2623, 0.9305], ["Si", 0.0273, 0.5956, 0.7802], ["O", 0.5543, 0.518, 0.7739], ["O", 0.8117, 0.3383, 0.6733], ["La", 0.7756, 0.6647, 0.7963], ["O", 0.365, 0.5358, 0.807], ["O", 0.9939, 0.4652, 0.6187], ["O", 0.6577, 0.3438, 0.8284], ["O", 0.4878, 0.984, 0.9609], ["La", 0.1079, 0.9759, 0.7919], ["Si", 0.4555, 0.92, 0.8906], ["O", 0.9653, 0.2266, 0.7744], ["O", 0.1638, 0.9219, 0.6914], ["Si", 0.3558, 0.8201, 0.6317], ["La", 0.1431, 0.3843, 0.7366], ["O", 0.5989, 0.9122, 0.753], ["O", 0.8885, 0.5221, 0.8534], ["O", 0.1191, 0.2987, 0.8723], ["La", 0.7358, 0.4711, 0.9344], ["O", 0.5345, 0.8816, 0.8136], ["O", 0.231, 0.3159, 0.9654], ["O", 0.0095, 0.0567, 0.9638], ["O", 0.6065, 0.5234, 0.6956], ["Si", 0.8261, 0.4073, 0.8288], ["O", 0.5976, 0.2291, 0.7312], ["O", 0.8672, 0.2843, 0.8318], ["O", 0.4281, 0.3358, 0.662], ["O", 0.8557, 0.67, 0.6222], ["La", 0.9625, 0.8671, 0.9321], ["O", 0.4017, 0.2013, 0.8566], ["O", 0.0504, 0.8675, 0.8862], ["O", 0.2198, 0.5323, 0.9086], ["O", 0.9976, 0.7165, 0.7677], ["O", 0.4729, 0.1295, 0.6614], ["La", 0.0715, 0.7078, 0.7156], ["La", 0.4112, 0.1389, 0.9393], ["O", 0.9816, 0.9899, 0.6217], ["La", 0.0502, 0.8694, 0.6482], ["O", 0.6499, 0.6465, 0.8386], ["La", 0.1868, 0.1151, 0.8691], ["La", 0.3836, 0.8733, 0.7763], ["O", 0.3504, 0.9504, 0.9089], ["O", 0.8413, 0.3202, 0.9177], ["O", 0.4812, 0.8087, 0.9088], ["Si", 0.0003, 0.3269, 0.6272], ["La", 0.7342, 0.1454, 0.7398], ["O", 0.5426, 0.4958, 0.9618], ["La", 0.5029, 0.0843, 0.8334], ["La", 0.4903, 0.7698, 0.7153], ["O", 0.0346, 0.3261, 0.6599], ["La", 0.3274, 0.4981, 0.6462], ["O", 0.3778, 0.8522, 0.8617], ["La", 0.3801, 0.049, 0.7076], ["La", 0.6618, 0.0944, 0.6566], ["O", 0.7044, 0.6323, 0.903], ["La", 0.483, 0.262, 0.765], ["Si", 0.1185, 0.1962, 0.9453], ["O", 0.384, 0.2751, 0.7173], ["O", 0.5339, 0.3225, 0.9102], ["Si", 0.4028, 0.5072, 0.7759], ["O", 0.8542, 0.1871, 0.6186], ["O", 0.6158, 0.0081, 0.6986], ["O", 0.8353, 0.1984, 0.9651], ["O", 0.0085, 0.4755, 0.9595], ["O", 0.1698, 0.8711, 0.9596], ["O", 0.1441, 0.3369, 0.6153], ["La", 0.7719, 0.024, 0.7998], ["O", 0.3551, 0.6551, 0.9625], ["O", 0.4962, 0.9579, 0.6182], ["Si", 0.4459, 0.4016, 0.6956], ["O", 0.9352, 0.2509, 0.7096], ["O", 0.6069, 0.0575, 0.885], ["O", 0.2794, 0.3426, 0.7714], ["O", 0.8168, 0.0026, 0.8462], ["O", 0.2742, 0.9445, 0.8176], ["Si", 0.4536, 0.2324, 0.6403], ["La", 0.7441, 0.5141, 0.6586], ["O", 0.3015, 0.0343, 0.7589], ["O", 0.0788, 0.5135, 0.6967], ["O", 0.1283, 0.1462, 0.8234], ["O", 0.8653, 0.6757, 0.9612], ["O", 0.2094, 0.5466, 0.8531], ["O", 0.8817, 0.4895, 0.798], ["O", 0.323, 0.1594, 0.6196], ["O", 0.5717, 0.1186, 0.7862], ["O", 0.3898, 0.4894, 0.8784], ["O", 0.2189, 0.832, 0.621], ["La", 0.1231, 0.7358, 0.847], ["O", 0.4993, 0.5228, 0.6198], ["Si", 0.9593, 0.3641, 0.6856], ["La", 0.6836, 0.9933, 0.9365], ["La", 0.574, 0.4312, 0.8668], ["O", 0.3456, 0.4733, 0.6947], ["O", 0.85, 0.9797, 0.9051], ["O", 0.1852, 0.1372, 0.923], ["Si", 0.9351, 0.3239, 0.9436], ["La", 0.8313, 0.8164, 0.8663], ["O", 0.8555, 0.887, 0.7848], ["La", 0.4597, 0.6959, 0.8417], ["O", 0.6052, 0.3081, 0.6227], ["O", 0.3719, 0.5968, 0.7532], ["O", 0.6776, 0.8216, 0.9606]]}, "structure_after_r2scan": {"lattice_angstrom": [[9.567, 5.524, 0.0], [-9.567, 5.524, 0.0], [0.0, 0.0, 48.235]], "sites_fractional": [["Ga", 0.9935, 0.4959, 0.5814], ["Ga", 0.1694, 0.831, 0.5821], ["Ga", 0.9976, 0.9979, 0.5844], ["Ga", 0.162, 0.3293, 0.5778], ["Ga", 0.328, 0.6602, 0.5787], ["Ga", 0.3282, 0.1659, 0.5816], ["Ga", 0.4994, 0.5014, 0.5822], ["Ga", 0.6651, 0.8299, 0.5749], ["Ga", 0.4968, 0.9949, 0.5808], ["Ga", 0.6549, 0.3282, 0.5838], ["Ga", 0.8353, 0.6673, 0.5845], ["Ga", 0.8315, 0.1657, 0.5811], ["N", 0.1609, 0.6624, 0.5678], ["N", 0.3331, 0.9999, 0.5685], ["N", 0.1619, 0.1617, 0.5679], ["N", 0.3313, 0.4969, 0.5671], ["N", 0.4973, 0.8291, 0.5668], ["N", 0.4956, 0.3327, 0.5684], ["N", 0.6696, 0.6658, 0.5681], ["N", 0.831, 0.9995, 0.5683], ["N", 0.6627, 0.1648, 0.5697], ["N", 0.8244, 0.494, 0.5698], ["N", 0.0028, 0.8323, 0.5694], ["N", 0.9941, 0.3305, 0.5665], ["Ga", 0.1648, 0.6662, 0.5277], ["Ga", 0.3326, 0.0, 0.5281], ["Ga", 0.166, 0.1651, 0.5279], ["Ga", 0.3337, 0.4995, 0.5272], ["Ga", 0.499, 0.8332, 0.5265], ["Ga", 0.4996, 0.3332, 0.5283], ["Ga", 0.6677, 0.6647, 0.5275], ["Ga", 0.8354, 0.0018, 0.5275], ["Ga", 0.6665, 0.1675, 0.5285], ["Ga", 0.8315, 0.4991, 0.529], ["Ga", 0.0004, 0.8331, 0.529], ["Ga", 0.9991, 0.3336, 0.527], ["N", 0.0, 0.5, 0.5146], ["N", 0.1667, 0.8333, 0.5146], ["N", 0.0, 0.0, 0.5146], ["N", 0.1667, 0.3333, 0.5146], ["N", 0.3333, 0.6667, 0.5146], ["N", 0.3333, 0.1667, 0.5146], ["N", 0.5, 0.5, 0.5146], ["N", 0.6667, 0.8333, 0.5146], ["N", 0.5, 0.0, 0.5146], ["N", 0.6667, 0.3333, 0.5146], ["N", 0.8333, 0.6667, 0.5146], ["N", 0.8333, 0.1667, 0.5146], ["Ga", 0.0, 0.5, 0.474], ["Ga", 0.1667, 0.8333, 0.474], ["Ga", 0.0, 0.0, 0.474], ["Ga", 0.1667, 0.3333, 0.474], ["Ga", 0.3333, 0.6667, 0.474], ["Ga", 0.3333, 0.1667, 0.474], ["Ga", 0.5, 0.5, 0.474], ["Ga", 0.6667, 0.8333, 0.474], ["Ga", 0.5, 0.0, 0.474], ["Ga", 0.6667, 0.3333, 0.474], ["Ga", 0.8333, 0.6667, 0.474], ["Ga", 0.8333, 0.1667, 0.474], ["N", 0.1667, 0.6667, 0.4607], ["N", 0.3333, 1.0, 0.4607], ["N", 0.1667, 0.1667, 0.4607], ["N", 0.3333, 0.5, 0.4607], ["N", 0.5, 0.8333, 0.4607], ["N", 0.5, 0.3333, 0.4607], ["N", 0.6667, 0.6667, 0.4607], ["N", 0.8333, 1.0, 0.4607], ["N", 0.6667, 0.1667, 0.4607], ["N", 0.8333, 0.5, 0.4607], ["N", 0.0, 0.8333, 0.4607], ["N", 1.0, 0.3333, 0.4607], ["Ga", 0.1667, 0.6667, 0.4202], ["Ga", 0.3333, 1.0, 0.4202], ["Ga", 0.1667, 0.1667, 0.4202], ["Ga", 0.3333, 0.5, 0.4202], ["Ga", 0.5, 0.8333, 0.4202], ["Ga", 0.5, 0.3333, 0.4202], ["Ga", 0.6667, 0.6667, 0.4202], ["Ga", 0.8333, 1.0, 0.4202], ["Ga", 0.6667, 0.1667, 0.4202], ["Ga", 0.8333, 0.5, 0.4202], ["Ga", 0.0, 0.8333, 0.4202], ["Ga", 1.0, 0.3333, 0.4202], ["N", 0.0, 0.5, 0.4069], ["N", 0.1667, 0.8333, 0.4069], ["N", 0.0, 0.0, 0.4069], ["N", 0.1667, 0.3333, 0.4069], ["N", 0.3333, 0.6667, 0.4069], ["N", 0.3333, 0.1667, 0.4069], ["N", 0.5, 0.5, 0.4069], ["N", 0.6667, 0.8333, 0.4069], ["N", 0.5, 0.0, 0.4069], ["N", 0.6667, 0.3333, 0.4069], ["N", 0.8333, 0.6667, 0.4069], ["N", 0.8333, 0.1667, 0.4069], ["Ga", 0.0, 0.5, 0.3663], ["Ga", 0.1667, 0.8333, 0.3663], ["Ga", 0.0, 0.0, 0.3663], ["Ga", 0.1667, 0.3333, 0.3663], ["Ga", 0.3333, 0.6667, 0.3663], ["Ga", 0.3333, 0.1667, 0.3663], ["Ga", 0.5, 0.5, 0.3663], ["Ga", 0.6667, 0.8333, 0.3663], ["Ga", 0.5, 0.0, 0.3663], ["Ga", 0.6667, 0.3333, 0.3663], ["Ga", 0.8333, 0.6667, 0.3663], ["Ga", 0.8333, 0.1667, 0.3663], ["N", 0.1667, 0.6667, 0.353], ["N", 0.3333, 1.0, 0.353], ["N", 0.1667, 0.1667, 0.353], ["N", 0.3333, 0.5, 0.353], ["N", 0.5, 0.8333, 0.353], ["N", 0.5, 0.3333, 0.353], ["N", 0.6667, 0.6667, 0.353], ["N", 0.8333, 1.0, 0.353], ["N", 0.6667, 0.1667, 0.353], ["N", 0.8333, 0.5, 0.353], ["N", 0.0, 0.8333, 0.353], ["N", 1.0, 0.3333, 0.353], ["H", 0.3333, 1.0, 0.3319], ["H", 0.1667, 0.1667, 0.3319], ["H", 0.3333, 0.5, 0.3319], ["H", 0.5, 0.8333, 0.3319], ["H", 0.6667, 0.6667, 0.3319], ["H", 0.6667, 0.1667, 0.3319], ["H", 0.8333, 0.5, 0.3319], ["H", 0.0, 0.8333, 0.3319], ["H", 1.0, 0.3333, 0.3319], ["Ga", 0.0042, 0.5014, 0.9994], ["Ga", 0.165, 0.8441, 0.9978], ["Ga", 0.0009, 0.0071, 0.0015], ["Ga", 0.1837, 0.3365, 0.0018], ["Ga", 0.341, 0.6677, 0.9998], ["Ga", 0.3335, 0.1705, 0.0087], ["Ga", 0.5094, 0.5028, 0.9981], ["Ga", 0.6694, 0.832, 0.9981], ["Ga", 0.5015, 0.9999, 0.9988], ["Ga", 0.6646, 0.3273, 0.9995], ["Ga", 0.8368, 0.6689, 0.9983], ["Ga", 0.8395, 0.173, 0.003], ["N", 0.1701, 0.6736, 0.0111], ["N", 0.3358, 0.0026, 0.0135], ["N", 0.1654, 0.165, 0.0166], ["N", 0.3441, 0.5041, 0.0138], ["N", 0.5047, 0.8356, 0.013], ["N", 0.503, 0.3358, 0.0142], ["N", 0.6726, 0.6697, 0.0131], ["N", 0.8326, 0.0017, 0.0135], ["N", 0.6677, 0.1651, 0.0141], ["N", 0.8348, 0.4981, 0.0121], ["N", 0.9997, 0.8386, 0.0131], ["N", 0.0138, 0.3395, 0.0133], ["Ga", 0.1674, 0.6679, 0.0525], ["Ga", 0.3337, 0.9979, 0.0543], ["Ga", 0.1645, 0.166, 0.0561], ["Ga", 0.3358, 0.5014, 0.0538], ["Ga", 0.5015, 0.8338, 0.0531], ["Ga", 0.5028, 0.3365, 0.0546], ["Ga", 0.6678, 0.6677, 0.053], ["Ga", 0.8319, 0.9989, 0.0538], ["Ga", 0.6657, 0.1661, 0.0539], ["Ga", 0.8335, 0.5002, 0.0529], ["Ga", 0.9996, 0.8334, 0.0533], ["Ga", 0.0023, 0.335, 0.0539], ["N", 0.0, 0.5, 0.0671], ["N", 0.1667, 0.8333, 0.0671], ["N", 0.0, 0.0, 0.0671], ["N", 0.1667, 0.3333, 0.0671], ["N", 0.3333, 0.6667, 0.0671], ["N", 0.3333, 0.1667, 0.0671], ["N", 0.5, 0.5, 0.0671], ["N", 0.6667, 0.8333, 0.0671], ["N", 0.5, 0.0, 0.0671], ["N", 0.6667, 0.3333, 0.0671], ["N", 0.8333, 0.6667, 0.0671], ["N", 0.8333, 0.1667, 0.0671], ["Ga", 0.0, 0.5, 0.1077], ["Ga", 0.1667, 0.8333, 0.1077], ["Ga", 0.0, 0.0, 0.1077], ["Ga", 0.1667, 0.3333, 0.1077], ["Ga", 0.3333, 0.6667, 0.1077], ["Ga", 0.3333, 0.1667, 0.1077], ["Ga", 0.5, 0.5, 0.1077], ["Ga", 0.6667, 0.8333, 0.1077], ["Ga", 0.5, 0.0, 0.1077], ["Ga", 0.6667, 0.3333, 0.1077], ["Ga", 0.8333, 0.6667, 0.1077], ["Ga", 0.8333, 0.1667, 0.1077], ["N", 0.1667, 0.6667, 0.121], ["N", 0.3333, 1.0, 0.121], ["N", 0.1667, 0.1667, 0.121], ["N", 0.3333, 0.5, 0.121], ["N", 0.5, 0.8333, 0.121], ["N", 0.5, 0.3333, 0.121], ["N", 0.6667, 0.6667, 0.121], ["N", 0.8333, 1.0, 0.121], ["N", 0.6667, 0.1667, 0.121], ["N", 0.8333, 0.5, 0.121], ["N", 0.0, 0.8333, 0.121], ["N", 1.0, 0.3333, 0.121], ["Ga", 0.1667, 0.6667, 0.1615], ["Ga", 0.3333, 1.0, 0.1615], ["Ga", 0.1667, 0.1667, 0.1615], ["Ga", 0.3333, 0.5, 0.1615], ["Ga", 0.5, 0.8333, 0.1615], ["Ga", 0.5, 0.3333, 0.1615], ["Ga", 0.6667, 0.6667, 0.1615], ["Ga", 0.8333, 1.0, 0.1615], ["Ga", 0.6667, 0.1667, 0.1615], ["Ga", 0.8333, 0.5, 0.1615], ["Ga", 0.0, 0.8333, 0.1615], ["Ga", 1.0, 0.3333, 0.1615], ["N", 0.0, 0.5, 0.1748], ["N", 0.1667, 0.8333, 0.1748], ["N", 0.0, 0.0, 0.1748], ["N", 0.1667, 0.3333, 0.1748], ["N", 0.3333, 0.6667, 0.1748], ["N", 0.3333, 0.1667, 0.1748], ["N", 0.5, 0.5, 0.1748], ["N", 0.6667, 0.8333, 0.1748], ["N", 0.5, 0.0, 0.1748], ["N", 0.6667, 0.3333, 0.1748], ["N", 0.8333, 0.6667, 0.1748], ["N", 0.8333, 0.1667, 0.1748], ["Ga", 0.0, 0.5, 0.2154], ["Ga", 0.1667, 0.8333, 0.2154], ["Ga", 0.0, 0.0, 0.2154], ["Ga", 0.1667, 0.3333, 0.2154], ["Ga", 0.3333, 0.6667, 0.2154], ["Ga", 0.3333, 0.1667, 0.2154], ["Ga", 0.5, 0.5, 0.2154], ["Ga", 0.6667, 0.8333, 0.2154], ["Ga", 0.5, 0.0, 0.2154], ["Ga", 0.6667, 0.3333, 0.2154], ["Ga", 0.8333, 0.6667, 0.2154], ["Ga", 0.8333, 0.1667, 0.2154], ["N", 0.1667, 0.6667, 0.2286], ["N", 0.3333, 1.0, 0.2286], ["N", 0.1667, 0.1667, 0.2286], ["N", 0.3333, 0.5, 0.2286], ["N", 0.5, 0.8333, 0.2286], ["N", 0.5, 0.3333, 0.2286], ["N", 0.6667, 0.6667, 0.2286], ["N", 0.8333, 1.0, 0.2286], ["N", 0.6667, 0.1667, 0.2286], ["N", 0.8333, 0.5, 0.2286], ["N", 0.0, 0.8333, 0.2286], ["N", 1.0, 0.3333, 0.2286], ["H", 0.3333, 1.0, 0.2498], ["H", 0.1667, 0.1667, 0.2498], ["H", 0.3333, 0.5, 0.2498], ["H", 0.5, 0.8333, 0.2498], ["H", 0.6667, 0.6667, 0.2498], ["H", 0.6667, 0.1667, 0.2498], ["H", 0.8333, 0.5, 0.2498], ["H", 0.0, 0.8333, 0.2498], ["H", 1.0, 0.3333, 0.2498], ["O", 0.1537, 0.7186, 0.8025], ["La", 0.5018, 0.6225, 0.9298], ["Si", 0.2143, 0.4937, 0.8796], ["O", 0.3706, 0.801, 0.6637], ["La", 0.239, 0.7394, 0.9376], ["O", 0.9443, 0.7999, 0.8284], ["O", 0.6288, 0.2954, 0.9628], ["La", 0.8542, 0.1907, 0.8768], ["O", 0.2914, 0.8282, 0.7253], ["O", 0.944, 0.661, 0.6752], ["O", 0.0471, 0.5427, 0.7595], ["O", 0.3286, 0.6739, 0.6166], ["La", 0.1096, 0.3576, 0.8166], ["O", 0.0669, 0.2972, 0.9352], ["Si", 0.0184, 0.6267, 0.7834], ["O", 0.5333, 0.5157, 0.7748], ["O", 0.8073, 0.3214, 0.6746], ["La", 0.7527, 0.6712, 0.7964], ["O", 0.3509, 0.5592, 0.8053], ["O", 0.9824, 0.4619, 0.6189], ["O", 0.657, 0.366, 0.833], ["O", 0.4838, 0.9905, 0.9611], ["La", 0.0798, 0.985, 0.7948], ["Si", 0.4487, 0.9364, 0.8924], ["O", 0.9449, 0.2364, 0.7755], ["O", 0.1145, 0.9209, 0.694], ["Si", 0.3456, 0.8154, 0.6318], ["La", 0.1075, 0.3785, 0.7427], ["O", 0.5677, 0.9108, 0.7518], ["O", 0.8934, 0.5307, 0.8587], ["O", 0.112, 0.3255, 0.8726], ["La", 0.7463, 0.4799, 0.933], ["O", 0.5076, 0.9015, 0.8117], ["O", 0.2518, 0.3, 0.9684], ["O", 0.0112, 0.0627, 0.964], ["O", 0.6419, 0.4998, 0.6985], ["Si", 0.8247, 0.4278, 0.8326], ["O", 0.5551, 0.1852, 0.7299], ["O", 0.8623, 0.3008, 0.8321], ["O", 0.4477, 0.3486, 0.6617], ["O", 0.8497, 0.669, 0.6214], ["La", 0.9463, 0.872, 0.9308], ["O", 0.3893, 0.2431, 0.8568], ["O", 0.0354, 0.8775, 0.8862], ["O", 0.1745, 0.5624, 0.905], ["O", 0.9682, 0.727, 0.7678], ["O", 0.4539, 0.119, 0.6614], ["La", 0.0457, 0.7024, 0.7177], ["La", 0.4143, 0.1557, 0.9375], ["O", 0.9799, 0.9888, 0.6208], ["La", 0.0401, 0.8643, 0.6489], ["O", 0.6344, 0.6613, 0.8392], ["La", 0.1715, 0.1238, 0.8692], ["La", 0.3707, 0.8963, 0.7742], ["O", 0.3316, 0.9551, 0.9094], ["O", 0.8475, 0.3157, 0.9188], ["O", 0.4764, 0.8245, 0.9098], ["Si", 0.9973, 0.3287, 0.6282], ["La", 0.7159, 0.1255, 0.7354], ["O", 0.5502, 0.5071, 0.9617], ["La", 0.4788, 0.1065, 0.8353], ["La", 0.4536, 0.7624, 0.7132], ["O", 0.044, 0.3404, 0.6604], ["La", 0.3314, 0.4968, 0.6461], ["O", 0.3816, 0.8797, 0.8624], ["La", 0.3336, 0.0563, 0.7078], ["La", 0.6476, 0.0838, 0.6571], ["O", 0.7167, 0.6656, 0.9048], ["La", 0.4675, 0.2694, 0.7635], ["Si", 0.1294, 0.2017, 0.9468], ["O", 0.3773, 0.2994, 0.7161], ["O", 0.5395, 0.3467, 0.9108], ["Si", 0.3822, 0.5069, 0.7761], ["O", 0.8519, 0.1863, 0.6198], ["O", 0.6331, 0.9799, 0.6953], ["O", 0.8473, 0.2049, 0.9655], ["O", 0.004, 0.4844, 0.9603], ["O", 0.1667, 0.8819, 0.9609], ["O", 0.1388, 0.3379, 0.6152], ["La", 0.7541, 0.0444, 0.8022], ["O", 0.3525, 0.6533, 0.9624], ["O", 0.4886, 0.9501, 0.6181], ["Si", 0.4765, 0.4225, 0.6953], ["O", 0.9337, 0.2339, 0.7092], ["O", 0.5956, 0.0843, 0.8919], ["O", 0.2579, 0.3393, 0.7762], ["O", 0.7409, 0.9913, 0.8491], ["O", 0.2377, 0.9906, 0.8291], ["Si", 0.4529, 0.2322, 0.6405], ["La", 0.7538, 0.5003, 0.6569], ["O", 0.2716, 0.0476, 0.7606], ["O", 0.062, 0.501, 0.7019], ["O", 0.053, 0.1343, 0.8288], ["O", 0.8655, 0.6785, 0.961], ["O", 0.2047, 0.568, 0.8507], ["O", 0.8814, 0.5184, 0.8029], ["O", 0.3226, 0.1716, 0.6196], ["O", 0.5399, 0.1387, 0.7892], ["O", 0.3778, 0.5247, 0.8827], ["O", 0.2125, 0.8321, 0.6205], ["La", 0.11, 0.7562, 0.851], ["O", 0.5013, 0.5274, 0.6186], ["Si", 0.9575, 0.3548, 0.6872], ["La", 0.6827, 0.0163, 0.9362], ["La", 0.5632, 0.4579, 0.8677], ["O", 0.4206, 0.5338, 0.6901], ["O", 0.8565, 0.0091, 0.9047], ["O", 0.1867, 0.1429, 0.9227], ["Si", 0.9474, 0.3342, 0.9446], ["La", 0.8198, 0.8402, 0.8643], ["O", 0.8292, 0.8979, 0.7884], ["La", 0.4534, 0.7247, 0.8403], ["O", 0.6031, 0.2968, 0.6224], ["O", 0.3501, 0.5796, 0.7499], ["O", 0.6828, 0.8365, 0.9598]]}, "definitions": "The barrier for holes is the channel's valence edge less the insulator's, and that for electrons is the insulator's conduction edge less the channel's. By our own rule, the glass's valence edge passes over one filled level for every 20 anions, which in oxides usually puts it 0.2 to 0.7 eV under the highest, and with nitrogen can put it further. Its conduction edge passes over up to as many empty levels that are spread over fewer than ten atoms.", "run_times": ["r²SCAN and HSE06 on the channel's crystal (4 atoms): 11 s on 16 vCPUs (Intel Xeon).", "melt, quench and vibrations of the glass with PET-MAD, 6 runs (98 atoms): 1,743 to 2,119 s each on 4 vCPUs (AMD EPYC).", "r²SCAN relaxation of the glass in the DFT code, 6 runs (98 atoms): 202 to 848 s each on 16 vCPUs (AMD EPYC, Intel Xeon).", "levels of the glass in the DFT code, once with HSE06 and twice with dielectric-dependent PBE0, 6 runs (98 atoms): 207 to 514 s each on 16 vCPUs (AMD EPYC).", "melt and quench of the insulator on the channel with PET-MAD, 10 runs (283 atoms): 1,240 to 1,668 s each on 16 vCPUs (AMD EPYC).", "r²SCAN relaxation of the stack in the DFT code, 10 runs (373 atoms): 466 to 1,004 s each on 16 vCPUs (AMD EPYC, Intel Xeon)."]}